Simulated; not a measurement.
{"formula": "SrCu3Zn", "space_group": "Imma", "property": "electric field gradients and quadrupole couplings", "method": {"name": "r²SCAN", "program": "dft", "known_error": "In our tests on 74 crystals, 83 quadrupole couplings of various elements lay typically 10% from the measured ones, and within 25% four times in five, though small ones can be far off."}, "notes": ["The gradients are for atoms at rest. Vzz is the tensor's principal value of largest size. A coupling is the size of eQVzz/h, for the isotope's tabulated quadrupole moment Q (Stone, IAEA, INDC(NDS)-0833, 2021). A site's number counts its element's sites in the structure's order."], "caution": "Some of these results are doubtful; see the notes after them.", "values": {"sites": {"Sr": {"Vzz_1e21_V_per_m2": -2.65, "asymmetry": 0.13, "isotope": "87Sr", "quadrupole_coupling_size_MHz": 19.6, "highest_NQR_line_MHz": 3.26}, "Cu1": {"Vzz_1e21_V_per_m2": -3.84, "asymmetry": 0.58, "Vzz_axis": "along b", "isotope": "63Cu", "quadrupole_coupling_size_MHz": 20.4, "highest_NQR_line_MHz": 10.8}, "Cu2": {"Vzz_1e21_V_per_m2": -4.06, "asymmetry": 0.52, "Vzz_axis": "at 55° to its shortest bond (to Cu)", "isotope": "63Cu", "quadrupole_coupling_size_MHz": 21.6, "highest_NQR_line_MHz": 11.3}, "Zn": {"Vzz_1e21_V_per_m2": -7.42, "asymmetry": 0.09, "isotope": "67Zn", "quadrupole_coupling_size_MHz": 21.9, "highest_NQR_line_MHz": 6.55}}}, "structure": {"cell": {"a": 4.957, "b": 9.098, "c": 8.359}, "sites": [["Sr", "4e", 0, 0.25, 0.4417], ["Cu", "4e", 0, 0.25, 0.829], ["Cu", "8g", 0.25, 0.5321, 0.25], ["Zn", "4a", 0, 0, 0]], "relaxed_in": "r²SCAN", "starting_structure": "a calculated one from the Alexandria database"}, "ground_state": {"method": "r²SCAN", "program": "dft", "energy_above_hull_meV_per_atom": 52, "magnetic_order": "none"}, "notes_on_the_results": {"notes": ["By Löwdin's projections, Cu1's d orbitals hold 9.80 electrons, and dxy + dx²−y² − (dxz + dyz)/2 − dz² is +0.02, with z along the axis of Vzz; Cu2's d orbitals hold 9.79 electrons, and dxy + dx²−y² − (dxz + dyz)/2 − dz² is +0.03, with z along the axis of Vzz. These counts move charge from anions to cations, so they compare only between sites with like neighbours, and to about 0.03 electron. A positive imbalance makes Vzz more positive, but uneven p orbitals, which aren't counted, often outweigh it.", "At Sr and Zn, a coarser mesh of k-points may change the gradient by up to a quarter, or by 0.04 × 10²¹ V/m² where it is small."]}, "run_times": {"this_property": ["r²SCAN single point with electric field gradients, 2 runs (10 atoms): 43 s (1,215 k-points) and 48 s (2,304 k-points) on 16 vCPUs (Intel Xeon).", "r²SCAN single point (10 atoms, 500 k-points): 75 s on 4 vCPUs (Intel Xeon).", "Together these used 29 vCPU-minutes."]}}